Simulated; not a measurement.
{"formula": "Sr2MgP2", "space_group": "Cmc2_1", "property": "effective masses", "method": {"name": "r²SCAN+rVV10 without spin–orbit coupling or phonons, as the bare bands' conductivity masses, averaged over each edge's carriers at 300 K", "program": "The DFT code and BoltzTraP2 26.3.1", "known_error": "In our tests against HSE06 with spin–orbit coupling, r²SCAN's mean masses were 8% off for the electrons of 12 semiconductors and 13% off for the holes of nine, which were mostly too light."}, "notes": ["A carrier's mass is the harmonic mean over directions.", "The distance to the next band is the least at one k-point, among the states within 0.1 eV of the edge.", "Coordinates of k are in the reciprocal axes of the conventional cell.", "The remaining notes are on the crystal's structure and ground state.", "The gap in r²SCAN+rVV10 is typically 20 to 30% too narrow, by our tests."], "values": {"electron_mass_mₑ": 0.41, "electron_masses_by_direction_mₑ": {"along a": 0.2, "along c": 0.78, "along b": 0.92}, "electron_density_of_states_mass_mₑ": 0.51, "effective_density_of_conduction_states_at_300_K_per_cm3": 9.1e+18, "conduction_bottom_at": "zone-boundary point k = (0, 1, 0)", "distance_to_the_next_conduction_band_eV": 0.78, "hole_mass_mₑ": 0.99, "hole_masses_by_direction_mₑ": {"along a": 0.56, "along b": 1.4, "along c": 1.8}, "hole_density_of_states_mass_mₑ": 1.0, "effective_density_of_valence_states_at_300_K_per_cm3": 2.6e+19, "valence_top_at": "Γ", "distance_to_the_next_valence_band_eV": 0.11}, "structure": {"cell": {"a": 4.321, "b": 16.373, "c": 7.532}, "sites": [["Sr", "4a", 0, 0.0386, 0], ["Sr", "4a", 0, 0.2038, 0.3342], ["Mg", "4a", 0, 0.4052, 0.1474], ["P", "4a", 0, 0.1706, 0.7289], ["P", "4a", 0, 0.4415, 0.7992]], "relaxed_in": "r²SCAN+rVV10", "starting_structure": "a calculated one, made by putting other elements into a structure from the Materials Project or the Crystallography Open Database and relaxing it with the learned potential PET-OMat"}, "ground_state": {"method": "r²SCAN+rVV10", "program": "dft", "energy_above_hull_meV_per_atom": 0, "magnetic_order": "none"}, "run_times": {"this_property": ["r²SCAN+rVV10 single point with band energies, 6 runs (10 atoms, 40 k-points): from 8 s (bands at 51 k-points) to 18 s (bands at 320 k-points) on 16 vCPUs (AMD EPYC), summing to 72 s.", "BoltzTraP2, band interpolation and Boltzmann transport (10 atoms, 5 bands, 679 irreducible k-points): 22 s on 4 vCPUs (AMD EPYC).", "Together these used 21 vCPU-minutes."]}}